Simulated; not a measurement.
{"formula": "NdMoBO6", "space_group": "P2_1/c", "property": "relaxed structure and formation energy", "method": {"name": "r²SCAN", "program": "our DFT code", "known_error": "On compounds of trivalent lanthanides with 4f in the core in our tests, it missed measured volumes by 1.5% and five formation enthalpies by 0.1 eV per atom on average. Its competing phases and elements may have used any of our builds. Put on one zero, their energies agreed within 0.13 meV per atom in nine of ten, but about one magnetic run in fifty ended in another state."}, "notes": ["The hull is built from a list of measured and predicted phases of these elements, in the same method. Most of those were relaxed by a learned potential and then loosely by DFT, which in a few left the potential's cell as it was.", "A label such as O1 counts that element's sites, in the structure's order.", "Our list of phases has no other structure of this formula, so none was compared.", "Nd is calculated as trivalent, with its 4f electrons held in the core, so their moment and levels are left out. Its PAW file is pslibrary's, regenerated with an added f projector that was set by agreement with VASP.", "Holding 4f in the core leaves false steps in formation energy from one lanthanide to the next. In our tests against measurement, and relative to La₂O₃, the sesquioxides in plain r²SCAN are bound too weakly by 0.4 eV for each Pr, 0.25 for Nd and 0.1 for Sm, and too strongly by up to 0.1 for Tb to Er and 0.2 for Tm. Gd's and Lu's, with 4f in the valence, are 0.15 and 0.2 too weak on that scale. The steps are smaller in alloys. The energy above the hull mostly cancels these steps. A frozen 4f shell overstates the lanthanides' contraction. In our r²SCAN tests against measured cells, insulators' volumes were typically 2% too large with Pr or Nd and 1 to 2% too small with Dy to Tm, against 0.5% too large with Y, La or Lu.", "The gap in r²SCAN is usually too narrow, but the 4f levels that are left out, above all Pr's and Tb's, can really lie inside a wide gap, and make the real one narrower still."], "structure": {"cell": {"a": 10.204, "b": 4.137, "c": 11.905, "beta": 116.6}, "sites": [["Nd", "4e", 0.1958, 0.2073, 0.0292], ["Mo", "4e", 0.3541, 0.6981, 0.8167], ["B", "4e", 0.0024, 0.6654, 0.8088], ["O", "4e", 0.0016, 0.7274, 0.4137], ["O", "4e", 0.0321, 0.1609, 0.3012], ["O", "4e", 0.2627, 0.7162, 0.4108], ["O", "4e", 0.2572, 0.7128, 0.1488], ["O", "4e", 0.3369, 0.2231, 0.2999], ["O", "4e", 0.4572, 0.2263, 0.1076]], "relaxed_in": "r²SCAN", "before_relaxation": {"source": "a measured one from the Crystallography Open Database", "space_group": "P2_1/c", "cell": {"a": 10.122, "b": 4.142, "c": 11.896, "beta": 116.9}, "sites": [["Nd", "4e", 0.192, 0.2113, 0.0282], ["Mo", "4e", 0.3546, 0.6953, 0.8174], ["B", "4e", 0.0028, 0.671, 0.8083], ["O", "4e", 0.0035, 0.7247, 0.415], ["O", "4e", 0.0326, 0.158, 0.3013], ["O", "4e", 0.2576, 0.7194, 0.4084], ["O", "4e", 0.2605, 0.7144, 0.1499], ["O", "4e", 0.3384, 0.2223, 0.3016], ["O", "4e", 0.4556, 0.2256, 0.1044]]}}, "values": {"formation_energy_eV_per_atom": -2.791, "energy_above_hull_meV_per_atom": 14, "band_gap_eV": 3.98, "gap_is_direct": false, "least_direct_gap_eV": 4.21, "density_g_per_cm3": 5.13, "volume_Å3_per_atom": 12.48, "magnetic_order_without_4f_moments": "none", "dimensions_of_bonding": 3, "is_polar": false, "nearest_neighbours_Å": {"B–O": 1.33, "Mo–O": 1.75, "Nd–O": 2.4}, "neighbours": {"Nd": "10 O (7 at 2.40 to 2.57 and 3 at 2.88 to 3.00 Å)", "Mo": "5 O (4 at 1.75 to 1.83 and 1 at 2.40 Å)", "B": "3 O (1 at 1.33, 1 at 1.39 and 1 at 1.40 Å)", "O1": "1 B at 1.33 Å and 3 Nd (1 at 2.40, 1 at 2.57 and 1 at 2.97 Å)", "O2": "2 B at 1.39 and 1.40 Å (126° apart) and 1 Nd at 2.53 Å", "O3": "1 Mo at 1.79 Å and 2 Nd at 2.53 and 3.00 Å", "O4": "1 Mo at 1.83 Å and 2 Nd at 2.41 and 2.45 Å", "O5": "2 Mo at 1.75 and 2.40 Å (169° apart) and 1 Nd at 2.88 Å", "O6": "1 Mo at 1.75 Å and 1 Nd at 2.40 Å"}, "shortest_distances_of_other_pairs_Å": {"Nd–B": 3.12, "Nd–Mo": 3.49}, "lowest_mixture_of_other_formulas": [{"formula": "Nd2Mo3O12", "space_group": "C2/c", "share_of_atoms": 0.63, "formation_energy_eV_per_atom": -2.709, "structure_is_from": "the Materials Project"}, {"formula": "NdB3O6", "space_group": "Pnma", "share_of_atoms": 0.37, "formation_energy_eV_per_atom": -2.97, "structure_is_from": "the Materials Project"}], "energy_above_that_mixture_meV_per_atom": 14}, "measured": ["Measured at 292 K: a = 10.122 Å, b = 4.142 Å, c = 11.896 Å and β = 116.90° (Held et al., Acta Crystallographica E, 2011; COD 2230307). The relaxed volume is 1.0% larger. In the measured cell, the relaxed fractional coordinates put every atom within 0.05 Å of its measured place.", "Measured: volume 12.36 Å³/atom (292 K, diffraction)."], "notes_on_the_results": {"notes": ["DFT reaches this structure both by itself and after a learned potential has taken the relaxation's first steps. No distortion of lower symmetry was looked for, except any that an order of spins or orbitals brings, so the crystal may be unstable against one.", "Through its 10 O, Nd shares faces with 2 Nd, edges with 2 Nd, 2 Mo and 1 B, and corners with 3 Mo and 3 B. Through its 5 O, Mo shares edges with 2 Nd, and corners with 3 Nd and 2 Mo (Mo–O–Mo 169°). Through its 3 O, B shares an edge with 1 Nd, and corners with 3 Nd and 2 B (B–O–B 126°).", "The formation energy is relative to double hcp Nd, bcc Mo, α-rhombohedral B and O₂ molecules.", "The NdB₃O₆ in the mixture lies 11 meV per atom below a measured form, which is in space group C2/c (COD 7209453).", "The relaxed crystal is itself among the listed phases, one from the Materials Project, and the Materials Project or the COD lists a sample in its space group.", "No moments survive from a start with parallel spins.", "The band gap is indirect, from the zone-boundary point k = (0, 0.5, 0) to a point near k = (0.35, 0, −0.15). The least direct gap lies at a point near k = (0.19, 0, 0.09). Here k is in the reciprocal axes of the conventional cell."]}, "run_times": {"relaxation_and_ground_state": ["The learned potential PET-OMat, first guess at the structure, which DFT may not use (36 atoms): 13 s on 4 vCPUs (AMD EPYC).", "Our DFT code, r²SCAN single point, 3 runs (36 atoms): from 12 s (24 k-points, spin-polarised) to 18 s (100 k-points) on 16 vCPUs (AMD EPYC), summing to 45 s.", "Our DFT code, r²SCAN relaxation, 2 runs (36 atoms): 14 s (16 k-points, 8 steps) and 19 s (24 k-points, 9 steps) on 16 vCPUs (AMD EPYC).", "Our DFT code, r²SCAN single point with band energies, 3 runs (36 atoms, 24 k-points): from 10 s (bands at 11 k-points) to 24 s (bands at 74 k-points) on 16 vCPUs (AMD EPYC), summing to 52 s.", "Together these used 36 vCPU-minutes."]}}